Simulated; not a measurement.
{"formula": "C12H30I4N2", "space_group": "C2/m", "property": "relaxed structure and formation energy", "method": {"name": "r²SCAN+rVV10", "program": "dft", "known_error": "On molecular and organic crystals with hydrogen in our tests, none with a Hubbard U, it put 14 formation energies 0.1 eV per atom below their measured enthalpies, and made volumes 5% too small, on average. Its competing phases and elements may have used any of our builds. Put on one zero, their energies agreed within 0.13 meV per atom in nine of ten, but about one magnetic run in fifty ended in another state."}, "notes": ["The values with spin–orbit coupling rest on a further run, with no atom moved. All the others leave it out.", "The hull is built from a list of measured and predicted phases of these elements, in the same method. Most of those were relaxed by a learned potential and then loosely by DFT, which in a few left the potential's cell as it was.", "The formation energy leaves out zero-point energy, which matters with so much hydrogen.", "The cohesive energy is relative to free atoms, and not to free molecules.", "An organic compound can lie far above the hull and still keep, since its bonds change only over high barriers.", "The groups are judged by their atoms' distances, and leave out bonds to metals.", "A label such as C1 counts that element's sites, in the structure's order.", "The formation energy is relative to graphite, H₂ molecules, N₂ molecules and solid I₂.", "Our list of phases has no other structure of this formula, so none was compared.", "In a crystal of molecules, the gap in r²SCAN+rVV10 was typically 35 to 45% narrower than by G₀W₀ in our tests.", "With spin–orbit coupling a gap in r²SCAN+rVV10 is usually too narrow, so it needn't be nearer the real one than the gap without."], "structure": {"cell": {"a": 25.712, "b": 7.533, "c": 5.627, "beta": 101.28}, "sites": [["C", "4i", 0.0283, 0, 0.071], ["C", "4i", 0.0686, 0, 0.9044], ["C", "4i", 0.1235, 0, 0.0612], ["C", "4i", 0.2191, 0, 0.1174], ["C", "8j", 0.1684, 0.1611, 0.7737], ["H", "4i", 0.2529, 0, 0.0268], ["H", "8j", 0.0347, 0.1172, 0.1886], ["H", "8j", 0.0623, 0.1178, 0.7883], ["H", "8j", 0.1293, 0.1186, 0.1756], ["H", "8j", 0.1333, 0.158, 0.6305], ["H", "8j", 0.1677, 0.2789, 0.8853], ["H", "8j", 0.204, 0.1589, 0.6957], ["H", "8j", 0.2193, 0.1188, 0.2279], ["N", "4i", 0.1693, 0, 0.9289], ["I", "4i", 0.3246, 0, 0.6703], ["I", "4i", 0.4481, 0, 0.5522]], "relaxed_in": "r²SCAN+rVV10", "before_relaxation": {"source": "a measured one from the Crystallography Open Database", "space_group": "C2/m", "cell": {"a": 25.963, "b": 7.559, "c": 5.826, "beta": 100.17}, "sites": [["C", "4i", 0.0282, 0, 0.0733], ["C", "4i", 0.0689, 0, 0.9141], ["C", "4i", 0.1219, 0, 0.0629], ["C", "4i", 0.2164, 0, 0.1148], ["C", "8j", 0.1673, 0.1616, 0.7839], ["H", "4i", 0.248, 0, 0.044], ["H", "8j", 0.032, 0.1028, 0.181], ["H", "8j", 0.064, 0.1048, 0.813], ["H", "8j", 0.1235, 0.1063, 0.16], ["H", "8j", 0.1344, 0.165, 0.672], ["H", "8j", 0.1695, 0.267, 0.883], ["H", "8j", 0.1975, 0.151, 0.706], ["H", "8j", 0.2156, 0.1056, 0.212], ["N", "4i", 0.1672, 0, 0.9313], ["I", "4i", 0.323, 0, 0.6628], ["I", "4i", 0.4487, 0, 0.5509]]}}, "values": {"formation_energy_eV_per_atom": -0.191, "energy_above_hull_meV_per_atom": 84, "cohesive_energy_eV_per_atom": 3.9, "band_gap_eV": 2.29, "gap_is_direct": false, "least_direct_gap_eV": 2.34, "density_g_per_cm3": 2.21, "volume_Å3_per_atom": 11.13, "magnetic_order": "none", "formation_energy_with_spin_orbit_eV_per_atom": -0.189, "band_gap_with_spin_orbit_eV": 2.09, "least_direct_gap_with_spin_orbit_eV": 2.12, "covalent_groups_of_non_metals_per_formula_unit": {"C12H30N2": 1, "I2": 1}, "dimensions_of_bonding": 0, "is_polar": false, "nearest_neighbours_Å": {"C–H": 1.09, "C–N": 1.49, "I–I": 2.84, "H–I": 2.98}, "neighbours": {"C1 and C2": "2 H at 1.09 to 1.10 Å (107 to 108° apart) and 2 C at 1.51 to 1.53 Å (C–C–C 108 to 112°)", "C3": "2 H at 1.09 Å (109° apart), 1 N at 1.51 Å and 1 C at 1.51 Å (N–C–C 116°)", "C4 and C5": "3 H at 1.09 Å and 1 N at 1.49 to 1.50 Å", "H1, H2, H3, H4, H5, H6, H7 and H8": "1 C at 1.09 to 1.10 Å", "N": "4 C (2 at 1.49, 1 at 1.50 and 1 at 1.51 Å)", "I1": "3 H at 2.98 Å (bonded to other atoms) and 1 I at 3.37 Å", "I2": "2 I at 2.84 and 3.37 Å (179° apart)"}, "lowest_mixture_of_other_formulas": [{"formula": "CH4", "space_group": "I-43m", "share_of_atoms": 0.573, "formation_energy_eV_per_atom": -0.258, "structure_is_from": "the Materials Project"}, {"formula": "NH4I3", "space_group": "Pnma", "share_of_atoms": 0.167, "formation_energy_eV_per_atom": -0.387, "structure_is_from": "the Materials Project"}, {"formula": "C", "share_of_atoms": 0.135}, {"formula": "NH4I", "space_group": "P4/nmm", "share_of_atoms": 0.125, "formation_energy_eV_per_atom": -0.499, "structure_is_from": "the Materials Project"}], "energy_above_that_mixture_meV_per_atom": 84}, "measured": ["Measured at 295 K: a = 25.963 Å, b = 7.559 Å, c = 5.826 Å and β = 100.17° (Abate et al., Chemical communications (Cambridge, England), 2010; COD 7105420). The relaxed volume is 5.0% smaller. In the measured cell, the relaxed fractional coordinates put every atom but H within 0.07 Å of its measured place, and every H within 0.25 Å. A measured place of H is often rough, above all where it was found with X-rays, which hardly see H and put it too near the atom that it is bonded to.", "Measured: volume 11.72 Å³/atom (295 K, diffraction)."], "notes_on_the_results": {"notes": ["DFT reaches this structure both by itself and after a learned potential has taken the relaxation's first steps. No distortion of lower symmetry was looked for, except any that an order of spins or orbitals brings, so the crystal may be unstable against one.", "Its volume ends 5% smaller than in the measured structure from which it began. The calculation leaves out thermal and zero-point expansion.", "The strongest bonds, judged by their lengths, form separate C₁₂H₃₀N₂ and I₂ groups and single I atoms, and the shortest contact between those is H–H at 2.56 Å. That joins two of one kind of part, and not parts of different kinds. Between atoms other than H it is I–I at 3.37 Å.", "No moments survive from a start with parallel spins.", "The band gap is indirect, from a point near k = (1, 0.38, −0.5) to the zone-boundary point k = (1, 0, 0). The least direct gap lies at the zone-boundary point k = (1, 0, −0.5). Here k is in the reciprocal axes of the conventional cell."]}, "run_times": {"relaxation_and_ground_state": ["The learned potential PET-MAD, first guess at the structure, which DFT may not use (48 atoms): 25 s on 4 vCPUs (AMD EPYC).", "r²SCAN+rVV10 single point, 2 runs (48 atoms, spin-polarised): 8 s (18 k-points) and 11 s (15 k-points) on 16 vCPUs (AMD EPYC).", "r²SCAN+rVV10 single point (48 atoms, 12 k-points): 12 s on 4 vCPUs (AMD EPYC).", "r²SCAN+rVV10 relaxation, 5 runs (48 atoms): from 8 s (18 k-points, 2 steps) to 17 s (18 k-points, 12 steps) on 16 vCPUs (AMD EPYC), summing to 64 s.", "r²SCAN+rVV10 single point with band energies, 2 runs (48 atoms, 18 k-points): 8 s (bands at 27 k-points) and 15 s (bands at 56 k-points) on 16 vCPUs (AMD EPYC).", "r²SCAN+rVV10+SOC single point with band energies, 2 runs (48 atoms, 12 k-points): 18 s (bands at 13 k-points) and 26 s (with a search for the band edges over many further k-points) on 16 vCPUs (AMD EPYC).", "Together these used 42 vCPU-minutes."]}}